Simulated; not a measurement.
{"formula": "ZrFeIrAl", "space_group": "F-43m", "property": "Pockels effect", "method": {"name": "r²SCAN perturbation theory for χ⁽²⁾, the Raman tensors, the Born charges and the vibrations at Γ, in a clamped cell at 0 K and at low optical frequency", "program": "The DFT code, with our own scripts for combining those by Veithen, Gonze and Ghosez's formula", "known_error": "The error of these figures isn't known, since our tests against measurement counted no such run."}, "notes": ["A direction in square brackets is a lattice vector's.", "The values leave out spin–orbit coupling.", "The remaining notes are on the crystal's structure and ground state.", "r²SCAN puts the magnetic metals Cr, Fe and Co too low in energy beside many of their compounds, so one that has been made can seem unstable, most of all where that element is among its competing phases.", "In an intermetallic compound, boride, carbide or silicide of a transition metal, the gap in r²SCAN can be too wide as well as too narrow."], "caution": "Some of these results are doubtful; see the notes after them.", "structure": {"cell": {"a": 6.183}, "sites": [["Zr", "4a", 0, 0, 0], ["Fe", "4c", 0.25, 0.25, 0.25], ["Ir", "4d", 0.75, 0.75, 0.75], ["Al", "4b", 0.5, 0.5, 0.5]], "relaxed_in": "r²SCAN", "starting_structure": "a calculated one from the Open Quantum Materials Database"}, "values": {"largest_r_pm_per_V": null, "largest_n3r_pm_per_V": null, "largest_n3r_over_the_permittivity_along_the_field_pm_per_V": null}, "ground_state": {"method": "r²SCAN", "program": "dft", "energy_above_hull_meV_per_atom": 122, "magnetic_order": "none"}, "notes_on_the_results": {"notes": ["This run failed a check, so its figures are only in these notes, as calculated, and aren't given as values. In r²SCAN the least direct gap is only 0.61 eV, under our limit of 0.7 eV, below which a response of third order depends strongly on the gap, and may not be converged.", "The electrons' response keeps r²SCAN's own gap, which is about 0.6 eV on its k-mesh, though a mesh can miss the band edges. The cell is clamped, as above its acoustic resonances, so the part that a piezoelectric strain adds is left out.", "r in pm/V, with its electrons' and its ions' parts in brackets, and x, y and z along a, b and c: r₄₁ = +0.20 (+0.15, +0.05), and symmetry gives the rest.", "The largest coefficient for any polarisation of the light and direction of the field is 0.23 pm/V, for light polarised along [111] and a field along [111]. The clamped permittivity along that field is 44.3.", "Of that coefficient, taken as positive, the electrons give +0.18 pm/V and the ions +0.05. The ions' largest parts come from the vibrations at 244 cm⁻¹ (+0.12 pm/V, with its kinetic energy 61% on Fe and 37% on Zr) and 206 cm⁻¹ (−0.08 pm/V, with 47% on Ir, 24% on Zr and 23% on Fe).", "The electrons' refractive index n at low frequency is 5.558. A field E changes the refractive index n by −n³rE/2.", "The product n³r reaches 39.9 pm/V, for about the same light and field as r.", "The ratio of n³r to the clamped permittivity along the field reaches 0.90 pm/V, for about the same light and field as r."]}, "run_times": {"this_property": ["r²SCAN DFPT Raman tensors and χ⁽²⁾ with their ground state (4 atoms, 6×6×6 k-mesh, 16×16×16 k-mesh for the density and further k-points of its own for the field's response): 3.2 min on 16 vCPUs (Intel Xeon).", "r²SCAN DFPT Γ-point phonons, permittivity and Born charges with their ground state (4 atoms, 9×9×9 k-mesh, 12×12×12 k-mesh for the density and further k-points of its own for the field's response): 72 s on 4 vCPUs (Intel Xeon).", "Together these used 56 vCPU-minutes."]}}